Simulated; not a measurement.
{"formula": "Hf3Ge", "space_group": "I-4", "property": "orbital make-up of the electronic states", "method": {"name": "r²SCAN, with Löwdin's projections of the states", "program": "our DFT code", "known_error": "In our tests on 61 crystals, our DFT code and VASP agreed within 0.05 eV on a centre and 1 point on a share nine times in ten, but another choice of orbitals often changes a share by 10 to 60% of itself, and typically moves a centre by 0.1 eV, or by 0.3 for an early metal's d and 0.7 for a metal's p."}, "notes": ["Our DFT code projects the states on free atoms' orbitals, made orthogonal by Löwdin's method, and our own script averages over energy, so counts and shares are approximate.", "A shell's centre is the mean energy of the middle 80% of its filled states, over all its element's atoms, and its marks are the means around their 10% and 90% points. Its count includes its share of the bonds, so a formally empty shell has one too.", "Energies are from the Fermi level, and states are counted down to −17 eV. A shell may have gaps between its marks, so its centre is a mean and needn't be a level. Weight in a distant band can pull a mark far out, and the centre too.", "Densities of states are of both spins, and are converged to about 5%, except beside narrow peaks and in dips. Those at the Fermi level are averaged over about 0.1 eV, so beside a steep edge they take in its tail.", "The rest of the states lies in shells that aren't named, such as most elements' outer s, or in no orbital, as between the atoms. Most metals' empty p shells aren't projected on, so their neighbours' counts and shares take in part of that weight.", "These states are calculated without spin–orbit coupling, which would split Hf 5d."], "values": {"filled_shells": {"Hf 5d": {"electrons_per_atom": 3.0, "centre_eV": -1.54, "lower_mark_eV": -4.8, "upper_mark_eV": -0.3}, "Ge 4s": {"electrons_per_atom": 1.3, "centre_eV": -9.15, "lower_mark_eV": -9.9, "upper_mark_eV": -6.0}, "Ge 4p": {"electrons_per_atom": 3.1, "centre_eV": -3.03, "lower_mark_eV": -5.0, "upper_mark_eV": -1.1}}, "states_at_the_fermi_level_per_eV_per_atom": 0.78, "mean_states_per_eV_per_atom_in_ranges_from_the_fermi_level": {"−1.5 to 0 eV": 1.06, "−0.3 to 0 eV": 0.91, "0 to 0.3 eV": 0.63, "0 to 1.5 eV": 0.59}, "shares_at_the_fermi_level_percent": {"Hf 5d": 85, "Ge 4p": 5, "Ge 4s": 1, "the rest": 10}, "states_at_the_fermi_level_per_eV_per_atom_of_its_element": {"Hf 5d": 0.89, "Ge 4s": 0.018, "Ge 4p": 0.15}}, "structure": {"cell": {"a": 10.942, "c": 5.434}, "sites": [["Hf", "8g", 0.0289, 0.1409, 0.23], ["Hf", "8g", 0.0843, 0.6075, 0.0291], ["Hf", "8g", 0.1816, 0.7148, 0.5028], ["Ge", "8g", 0.0393, 0.2052, 0.7225]], "relaxed_in": "r²SCAN", "starting_structure": "a calculated one from the Alexandria database"}, "ground_state": {"method": "r²SCAN", "program": "our DFT code", "energy_above_hull_meV_per_atom": 23, "magnetic_order": "none"}, "notes_on_the_results": {"notes": ["Within 1.5 eV of the Fermi level the density of states, per eV and atom and averaged over about 0.1 eV, is highest (1.46) at −0.55 eV. It stays above half of that from −1.28 to +0.08 eV. Within 1.5 eV of the Fermi level it is lowest (0.43) at +0.35 eV."]}, "run_times": {"this_property": ["Our DFT code, r²SCAN single point with density of states (16 atoms, 7×7×7 k-mesh, 14×14×14 k-mesh for the density of states): 7.7 min on 16 vCPUs (AMD EPYC)."]}}